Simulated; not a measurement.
{"formula": "CaYMg2Au4", "space_group": "P4/mmm", "property": "relaxed structure and formation energy", "method": {"name": "r²SCAN", "program": "our DFT code", "known_error": "On alloys and other crystals with few anions or none in our tests, it missed measured formation enthalpies by 0.05 eV per atom and volumes by 1.5% on average. Its competing phases and elements may have used any of our builds. Put on one zero, their energies agreed within 0.13 meV per atom in nine of ten, but about one magnetic run in fifty ended in another state."}, "notes": ["A learned potential took the relaxation's first steps, and DFT finished it. No distortion of lower symmetry was looked for, except any that an order of spins or orbitals brings, so the crystal may be unstable against one.", "The values with spin–orbit coupling rest on a further run, with no atom moved. All the others leave it out. In our tests on six compounds, our DFT code and VASP differed by 0.01 eV per atom on average in the coupling's effect on the formation energy.", "The hull is built from a list of measured and predicted phases of these elements, in the same method. Most of those were relaxed by a learned potential and then loosely by DFT, which in a few left the potential's cell as it was.", "In our tests the cohesive energies of 22 transition metals missed by 0.4 eV per atom on average, and a compound carries its elements' errors in proportion.", "The states at the Fermi level are averaged over about 0.1 eV.", "A label such as Mg1 counts that element's sites, in the structure's order.", "Our list of phases has no other structure of this formula, so none was compared."], "structure": {"cell": {"a": 4.872, "c": 6.959}, "sites": [["Ca", "1a", 0, 0, 0], ["Y", "1d", 0.5, 0.5, 0.5], ["Mg", "1b", 0, 0, 0.5], ["Mg", "1c", 0.5, 0.5, 0], ["Au", "4i", 0, 0.5, 0.2555]], "relaxed_in": "r²SCAN", "before_relaxation": {"source": "a calculated one from the Open Quantum Materials Database", "space_group": "P4/mmm", "cell": {"a": 4.909, "c": 6.939}, "sites": [["Ca", "1a", 0, 0, 0], ["Y", "1d", 0.5, 0.5, 0.5], ["Mg", "1b", 0, 0, 0.5], ["Mg", "1c", 0.5, 0.5, 0], ["Au", "4i", 0, 0.5, 0.2508]]}}, "values": {"formation_energy_eV_per_atom": -0.741, "energy_above_hull_meV_per_atom": 34, "cohesive_energy_eV_per_atom": 3.66, "band_gap_eV": 0.0, "states_at_fermi_level_per_eV_per_atom": 0.52, "unenhanced_sommerfeld_coefficient_mJ_per_K2_per_mol_of_atoms": 1.23, "density_g_per_cm3": 9.71, "volume_Å3_per_atom": 20.65, "magnetic_order": "none", "formation_energy_with_spin_orbit_eV_per_atom": -0.755, "band_gap_with_spin_orbit_eV": 0.0, "states_at_fermi_level_with_spin_orbit_per_eV_per_atom": 0.46, "dimensions_of_bonding": 3, "is_polar": false, "nearest_neighbours_Å": {"Mg–Au": 2.97, "Y–Au": 2.97, "Ca–Au": 3.02}, "neighbours": {"Ca": "8 Au at 3.02 Å and 6 Mg (4 at 3.44 and 2 at 3.48 Å)", "Y": "8 Au at 2.97 Å and 6 Mg (4 at 3.44 and 2 at 3.48 Å)", "Mg1": "8 Au at 2.97 Å, 4 Y at 3.44 Å and 2 Ca at 3.48 Å", "Mg2": "8 Au at 3.02 Å, 4 Ca at 3.44 Å and 2 Y at 3.48 Å", "Au": "2 Y at 2.97 Å, 4 Mg (2 at 2.97 and 2 at 3.02 Å), 2 Ca at 3.02 Å and 5 Au (1 at 3.40 and 4 at 3.44 Å)"}, "lowest_mixture_of_other_formulas": [{"formula": "YMgAu2", "space_group": "P6_3/mmc", "share_of_atoms": 0.5, "formation_energy_eV_per_atom": -0.819, "structure_is_from": "OQMD"}, {"formula": "MgAu", "space_group": "Pm-3m", "share_of_atoms": 0.25, "formation_energy_eV_per_atom": -0.61, "structure_is_from": "the Materials Project"}, {"formula": "CaAu", "space_group": "P2_1/m", "share_of_atoms": 0.25, "formation_energy_eV_per_atom": -0.853, "structure_is_by_analogy": true}], "energy_above_that_mixture_meV_per_atom": 34}, "notes_on_the_results": {"notes": ["The formation energy is relative to fcc Ca, hcp Y (ferromagnetic in r²SCAN, unlike the real metal; the moments lower that metal by about 40 meV per Y atom), hcp Mg and fcc Au.", "No lower state came from starting with parallel spins."]}, "run_times": {"relaxation_and_ground_state": ["The learned potential PET-MAD, first guess at the structure, which DFT may not use (8 atoms): 12 s on 4 vCPUs (AMD EPYC).", "Our DFT code, r²SCAN single point, 5 runs (8 atoms): from 8 s (245 k-points, light settings) to 15 s (490 k-points) on 4 vCPUs (AMD EPYC), summing to 57 s.", "Our DFT code, r²SCAN relaxation (8 atoms, 216 k-points, 5 steps): 17 s on 4 vCPUs (AMD EPYC).", "Our DFT code, r²SCAN relaxation (8 atoms, 490 k-points, 4 steps): 11 s on 16 vCPUs (AMD EPYC).", "Our DFT code, r²SCAN single point with band energies (8 atoms, 256 k-points, bands at 129 k-points): 17 s on 4 vCPUs (AMD EPYC).", "Our DFT code, r²SCAN single point with density of states (8 atoms, 108 k-points, 864-point k-mesh for the density of states): 13 s on 4 vCPUs (AMD EPYC).", "Our DFT code, r²SCAN+SOC single point with density of states (8 atoms, 108 k-points, 864-point k-mesh for the density of states): 18 s on 16 vCPUs (AMD EPYC).", "Together these used 15 vCPU-minutes."]}}